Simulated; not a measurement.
{"formula": "Pd3Cu2Au3", "space_group": "Immm", "property": "relaxed structure and formation energy", "method": {"name": "r²SCAN", "program": "dft", "known_error": "On alloys and other crystals with few anions or none in our tests, it missed measured formation enthalpies by 0.05 eV per atom and volumes by 1.5% on average. Its competing phases and elements may have used any of our builds. Put on one zero, their energies agreed within 0.13 meV per atom in nine of ten, but about one magnetic run in fifty ended in another state."}, "notes": ["A learned potential took the relaxation's first steps, and DFT finished it. No distortion of lower symmetry was looked for, except any that an order of spins or orbitals brings, so the crystal may be unstable against one.", "The values with spin–orbit coupling rest on a further run, with no atom moved. All the others leave it out.", "The hull is built from a list of measured and predicted phases of these elements, in the same method. Most of those were relaxed by a learned potential and then loosely by DFT, which in a few left the potential's cell as it was.", "In our tests the cohesive energies of 22 transition metals missed by 0.4 eV per atom on average, and a compound carries its elements' errors in proportion.", "The states at the Fermi level are averaged over about 0.1 eV.", "A label such as Pd1 counts that element's sites, in the structure's order.", "The formation energy is relative to fcc Pd (ferromagnetic in r²SCAN, unlike the real metal; the moments lower that metal by about 10 meV per Pd atom), fcc Cu and fcc Au.", "Our list of phases has no other structure of this formula, so none was compared."], "structure": {"cell": {"a": 3.933, "b": 4.04, "c": 15.104}, "sites": [["Pd", "2a", 0, 0, 0], ["Pd", "4j", 0.5, 0, 0.364], ["Cu", "4i", 0, 0, 0.2506], ["Au", "2c", 0.5, 0.5, 0], ["Au", "4j", 0.5, 0, 0.1358]], "relaxed_in": "r²SCAN", "before_relaxation": {"source": "a calculated one from the Open Quantum Materials Database", "space_group": "Immm", "cell": {"a": 3.979, "b": 4.069, "c": 15.291}, "sites": [["Pd", "2a", 0, 0, 0], ["Pd", "4j", 0.5, 0, 0.3644], ["Cu", "4i", 0, 0, 0.2506], ["Au", "2c", 0.5, 0.5, 0], ["Au", "4j", 0.5, 0, 0.1353]]}}, "values": {"formation_energy_eV_per_atom": -0.138, "energy_above_hull_meV_per_atom": 0, "cohesive_energy_eV_per_atom": 3.93, "band_gap_eV": 0.0, "states_at_fermi_level_per_eV_per_atom": 0.26, "unenhanced_sommerfeld_coefficient_mJ_per_K2_per_mol_of_atoms": 0.62, "density_g_per_cm3": 14.35, "volume_Å3_per_atom": 15.0, "magnetic_order": "none", "formation_energy_with_spin_orbit_eV_per_atom": -0.145, "band_gap_with_spin_orbit_eV": 0.0, "states_at_fermi_level_with_spin_orbit_per_eV_per_atom": 0.28, "dimensions_of_bonding": 3, "is_polar": false, "nearest_neighbours_Å": {"Pd–Cu": 2.61, "Cu–Au": 2.62, "Pd–Au": 2.82}, "neighbours": {"Pd1": "8 Au (4 at 2.82 and 4 at 2.84 Å) and 4 Pd at 2.88 Å [cuboctahedron]", "Pd2": "4 Cu (2 at 2.61 and 2 at 2.66 Å), 6 Au (4 at 2.82 and 2 at 2.84 Å) and 2 Pd at 2.88 Å [cuboctahedron]", "Cu": "4 Pd (2 at 2.61 and 2 at 2.66 Å), 4 Au (2 at 2.62 and 2 at 2.65 Å) and 4 Cu at 2.82 Å [cuboctahedron]", "Au1": "8 Pd (4 at 2.82 and 4 at 2.84 Å) and 4 Au at 2.88 Å [cuboctahedron]", "Au2": "4 Cu (2 at 2.62 and 2 at 2.65 Å), 6 Pd (4 at 2.82 and 2 at 2.84 Å) and 2 Au at 2.88 Å [cuboctahedron]"}, "lowest_mixture_of_other_formulas": [{"formula": "PdAu", "space_group": "I4_1/amd", "share_of_atoms": 0.5, "formation_energy_eV_per_atom": -0.111, "structure_is_from": "our own calculations"}, {"formula": "PdCu2Au", "space_group": "I4/mmm", "share_of_atoms": 0.5, "formation_energy_eV_per_atom": -0.14, "structure_is_from": "OQMD"}], "energy_above_that_mixture_meV_per_atom": -12}, "notes_on_the_results": {"notes": ["The relaxed crystal is itself among the listed phases, one from OQMD.", "No lower state came from starting with parallel or opposed spins."]}, "run_times": {"relaxation_and_ground_state": ["The learned potential PET-MAD, first guess at the structure, which DFT may not use (8 atoms): 12 s on 4 vCPUs (Intel Xeon).", "r²SCAN single point, 9 runs (8 atoms): from 11 s (400 k-points, light settings) to 25 s (800 k-points) on 4 vCPUs (AMD EPYC), summing to 2.2 min.", "r²SCAN single point, 4 runs (16 atoms, spin-polarised, light settings): from 15 s (160 k-points) to 23 s (200 k-points) on 16 vCPUs (AMD EPYC), summing to 76 s.", "r²SCAN relaxation, 2 runs (8 atoms): 11 s (320 k-points, 6 steps) and 18 s (800 k-points, 5 steps) on 16 vCPUs (AMD EPYC).", "r²SCAN single point with band energies (8 atoms, 392 k-points, bands at 296 k-points): 15 s on 16 vCPUs (AMD EPYC).", "r²SCAN single point with density of states (8 atoms, 144 k-points, 1,152-point k-mesh for the density of states): 23 s on 4 vCPUs (AMD EPYC).", "r²SCAN+SOC single point with density of states (8 atoms, 144 k-points, 1,152-point k-mesh for the density of states): 26 s on 16 vCPUs (AMD EPYC).", "Together these used 50 vCPU-minutes."]}}